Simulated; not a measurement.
{"formula": "YPdP", "space_group": "P6_3/mmc", "property": "optical response and colour of a metal", "method": {"name": "r²SCAN", "program": "dft", "known_error": "In our tests on 21 metals, its reflectance near 633 nm missed the measured one by 4 percentage points in the median, but by 19 to 28 in copper, TiN and AuAl₂, and in an earlier test by 38 in VN."}, "notes": ["The spectrum is that of independent particles, without local fields or spin–orbit coupling. The free electrons' damping isn't calculated, but taken as 0.1 eV. The transitions between bands are smeared by 0.1 eV, and their lifetimes, which would smooth peaks and dips, are left out.", "A reflectance is a flat surface's at normal incidence, and the colour is that of its mirror reflection in daylight. They and ε are means over polarisations. The film is free-standing and has that mean ε, and the sunlight is AM1.5G. The sphere is far smaller than the wavelength, and a value for a range is a mean over photon energy. The dip is the lowest clear local minimum from 390 to 750 nm, and its place is only rough.", "The lowest plasmon is taken as the first energy at which ε₁ rises through zero with an ε₂ under 2, or under 5 if that zero is sharp. The strongest peak of energy loss can lie far higher. Over 8 eV ε₁ often grazes zero, so the plasmon can be many eV wide, and another zero could have counted. Its energy hasn't been tested against measurement."], "caution": "The crystal's structure or ground state is in some doubt; see the notes after the results.", "values": {"unscreened_plasma_energy_of_free_electrons_eV": 2.86, "least_unscreened_plasma_energy_over_polarisations_eV": 2.05, "polarisation_of_plasmon_and_onset": "across c", "lowest_plasmon_eV": 16.86, "interband_onset_eV": null, "reflectance_percent": {"450 nm": 40, "550 nm": 47, "633 nm": 46, "650 nm": 47}, "permittivity_at_633_nm": {"ε1": 6.8, "ε2": 16}, "dip_in_reflectance": {"wavelength_nm": 400, "reflectance_percent": 32}, "interband_ε2": {"0.5 eV": 3.3, "0.75 eV": 2.0, "1 eV": 2.2, "1.25 eV": 16, "1.5 eV": 22, "2 eV": 16, "3 eV": 8.0, "5 eV": 6.9}, "colour_CIELAB": {"L*": 74, "a*": -5, "b*": 7, "C*": 9}, "sunlight_absorbed_by_an_opaque_piece_percent": 55, "daylight_through_a_10_nm_film_percent": 27, "width_of_hyperbolic_range_eV": 0.17, "absorption_of_a_small_sphere_in_water_um2_per_um3": {"400 to 700 nm": 16, "700 to 1350 nm": 3.3}, "mean_interband_ε2_from_800_to_2500_nm": 8.8}, "structure": {"cell": {"a": 4.15, "c": 7.559}, "sites": [["Y", "2a", 0, 0, 0], ["Pd", "2c", "1/3", "2/3", 0.25], ["P", "2d", "1/3", "2/3", 0.75]], "relaxed_in": "r²SCAN", "starting_structure": "a calculated one from the Alexandria database"}, "ground_state": {"method": "r²SCAN", "program": "dft", "energy_above_hull_meV_per_atom": 6, "magnetic_order": "none"}, "notes_on_the_results": {"notes": ["The free electrons' plasma energy is 2.86 eV (3.2 across c and 2.1 along c). The plasmon is given for light polarised across c, where the crystal conducts best. That polarisation's ε₁ first rises through zero at 0.75 eV, but with an ε₂ of 5.2 that is too damped to count as a plasmon. The lowest zero that is sharp, or has little loss, is the plasmon at 16.86 eV.", "Up to 8 eV, the mean ε₂ of the transitions between bands has local peaks of 23 at 1.4 eV and 12 at 4.0 eV. For light polarised across c, the ε₂ of the transitions between bands is already over 1 at 0.3 eV, the lowest energy that is looked at, so no onset is given. A clear window, in which it stays under 1 just above the plasmon, is looked for only where the plasmon lies under 5 eV.", "Between 0.5 and 5 eV, a small sphere of it in water absorbs with its most prominent peak at 0.71 eV, where its cross-section for each volume is 8.9 μm² per μm³ and ε is −2.9 + 5.7i for the polarisation that absorbs most. By 5 eV that cross-section has risen further, to 56. The sphere's plasmon needs ε₁ near −3.5 and a small ε₂.", "From 0.49 eV to 0.66 eV the crystal is hyperbolic: ε₁ is negative for one polarisation and positive for another, and in both larger in size than ε₂. The loss matters least at 0.53 eV, where ε is −22 + 11i across c and 6.5 + 2.9i along c. Its lower end is set by the positive ε₁, and just beyond it ε is 3.1 + 3.8i along c. Its upper end is set by the negative ε₁, and just beyond it ε is −5.9 + 6.2i across c.", "The remaining notes are on the crystal's structure and ground state.", "The crystal lies 6 meV per atom above another structure of this formula, one built by analogy with a form of YNiP, in space group P6_3/mmc too but with its atoms arranged differently."]}, "run_times": {"this_property": ["r²SCAN single point with independent-particle optics (6 atoms, 726 k-points, 89 bands, k·p interpolation between the k-points): 51 s on 4 vCPUs (AMD EPYC)."]}}